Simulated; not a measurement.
{"property": "migration barrier, by several methods", "host": "ZnO", "host_structure": "wurtzite", "defect": "interstitial S", "charge": 2, "unpaired_electrons": 0, "definition": "The highest point of the lowest path that was found on which the guest can travel without end in at least one direction, counted from the defect's lowest form (a form is a relaxed local minimum), at a fixed charge and spin. As for diffusion in equilibrium, the path needn't pass through that form, though a guest that starts there has to get out of it first. The guest may take a host atom's site while that atom stays beside it (within 3.3 Å for the lowest form, unless the path has a lower one, and about 4.7 Å on the way, or 0.3 Å more in the larger cell). It leaves out the energy to form the defect, and any trapping at others. That path is r²SCAN's, for travel within the (0 0 1) plane. A rough first look in r²SCAN tried the charges +2, 0 and −2, and set aside −2, for which it had no lowest form that held its carriers. This one was taken as the lowest of the rest over part of the gap. It needn't be the stable one at a given Fermi level.", "in_every_method": "The structures are r²SCAN's, in fixed supercells on the host's r²SCAN lattice, and the other methods' values are at those. A method shares the doubts of those that it builds on. There is no zero-point, thermal or spin–orbit term, and the two functionals have no added dispersion term. The values are for supercells with no spin polarisation, and a state with opposite moments on two parts of the defect can be lower. A charged cell has a uniform background, and no correction, which would nearly cancel in a barrier.", "check_against_measurements": "The only measured barriers of interstitials in oxides were of H, Li and He in TiO₂, SnO₂ and In₂O₃. The methods agreed far better with each other than with those. The search can miss a lower form or path, which no later method would mend, and a measured barrier can include trapping or be along a harder direction.", "methods": [{"method": "r²SCAN", "program": "dft", "how": "Plane-wave PAW DFT, on the host's r²SCAN lattice, with the supercell fixed and all atoms free. Forms were relaxed from many starts and joined by climbing-image elastic bands, in r²SCAN at 420 eV, in 96 sites with one mean-value k-point. The search then went on from its low forms and hops in 300 sites with one mean-value k-point. In all it took 149 relaxations and 128 bands in r²SCAN. r²SCAN's barrier is from single points on the deciding structures, at 520 eV with 2×2×2 k-points. Those runs were made earlier, and aren't among the times below.", "known_error": "It missed 5 measured barriers in oxides by 0.42 eV on average (at worst 1.16 too low).", "barrier_eV": 0.88}, {"method": "HSE06", "program": "dft", "how": "r²SCAN's value, plus the change from r²SCAN to HSE06 in self-consistent single points, in 96 sites at 520 eV with one mean-value k-point.", "known_error": "It missed 5 measured barriers in oxides by 0.44 eV on average (at worst 1.17 too low).", "doubts": ["Some of these results are doubtful; see the notes after them."], "barrier_eV": 1.3, "notes_on_the_results": {"doubts": ["In earlier runs, with structures that HSE06 relaxed itself, its barrier was 1.14 eV, so r²SCAN's may not suit this or the later methods."]}}, {"method": "RPA+ on r²SCAN's orbitals", "program": "dft", "how": "r²SCAN's value, plus the change from r²SCAN to exact exchange with random-phase correlation and a local short-range correction, evaluated once on r²SCAN's orbitals. That is for the whole cell of 96 sites at 500 eV, without the cores' correlation, at the one k-point (½, ½, 0).", "known_error": "It missed 5 measured barriers in oxides by 0.47 eV on average (at worst 1.16 too low). Another k-point moved its change by up to 0.24 eV in a test with a small gap, and by 0.03 or less in four others.", "barrier_eV": 1.0, "each_run_with_its_scf": ["35.9 minutes on 32 vCPUs, with 29 GiB", "35.0 minutes on 32 vCPUs, with 29 GiB"]}, {"method": "RPA+ on HSE06's orbitals", "program": "dft", "how": "HSE06's value, plus the change from HSE06 to exact exchange with random-phase correlation and a local short-range correction, evaluated once on HSE06's orbitals. That is for the whole cell of 96 sites at 500 eV, without the cores' correlation, at the one k-point (½, ½, 0).", "known_error": "It missed 5 measured barriers in oxides by 0.47 eV on average (at worst 1.16 too low). Other k-points moved its change by up to 0.05 eV in five hops in Si and Ge.", "barrier_eV": 1.0, "each_run_with_its_scf": ["38.9 minutes on 32 vCPUs, with 38 GiB", "39.3 minutes on 32 vCPUs, with 38 GiB"]}, {"method": "CCSD(T) embedded in RPA+", "program": "dft", "how": "The value in RPA+ on HSE06's orbitals, plus the change when coupled cluster with singles, doubles and perturbative triples replaces it for 70 electrons on and around 1 S, 2 O and 5 Zn, in the same cell and at the same k-point. It keeps about 8 to 11 virtual natural orbitals for each occupied one, with an MP2 correction for more. The rest of the crystal stays in RPA+.", "known_error": "It missed 5 measured barriers in oxides by 0.46 eV on average (at worst 1.13 too low). A larger region or more virtual orbitals moved it by up to 0.03 eV in five simple closed-shell hops.", "barrier_eV": 1.05, "each_run_with_its_scf_and_rpa": ["125.9 minutes on 60 vCPUs, with 54 GiB", "89.0 minutes on 32 vCPUs, with 42 GiB"]}], "warnings_in_those_runs": {"correlation_precision": "With these settings, the correlated method runs partly below double precision."}, "structures": {"about": "r²SCAN's places in the smaller cell, in Å, of the atoms near the change, at the minimum and then at the saddle, where like atoms are paired by nearness. The saddle needn't lie beside the minimum, so the arrows needn't show a single hop, and an atom's periodic image may be nearer to the guest than the place that is shown. A star marks CCSD(T)'s region.", "unit_cell_ang": [[3.235, 0.0, 0.0], [-1.618, 2.802, 0.0], [0.0, 0.0, 5.211]], "supercell_ang": [[0.0, 0.0, 10.422], [0.0, 11.207, 0.0], [-9.705, -5.603, 0.0]], "atoms": ["S* 0.00 0.00 0.00 → 0.30 0.25 0.11", "O* 0.63 1.50 0.18 → 0.88 2.40 0.32", "O* -1.29 0.06 0.88 → -1.12 -0.34 -0.15", "Zn* -1.06 2.04 1.40 → -0.82 2.06 1.31", "Zn* -2.60 -1.43 1.08 → -2.48 -1.39 0.97", "Zn* 0.91 4.70 1.07 → 0.94 4.39 0.94", "Zn* 2.67 1.31 0.94 → 2.65 1.49 0.96", "Zn* 0.89 2.36 -1.90 → 0.91 2.41 -1.77", "Zn -0.68 -0.36 -2.21 → -0.78 -0.41 -2.29", "Zn 1.34 -1.52 1.08 → 1.40 -1.58 1.23", "O 2.78 -0.48 0.24 → 2.68 -0.41 0.31", "Zn -0.71 -0.39 3.49 → -0.66 -0.38 3.55", "O -2.36 -1.36 3.01 → -2.27 -1.30 2.89", "O -0.70 1.60 3.18 → -0.69 1.54 3.10", "O -2.32 -1.32 -2.38 → -2.41 -1.38 -2.46", "O -4.03 -0.40 0.28 → -3.96 -0.37 0.27", "O -2.41 2.61 0.26 → -2.33 2.50 0.29", "O -0.75 1.56 -2.49 → -0.72 1.53 -2.41", "O 1.00 -1.36 -2.44 → 0.93 -1.34 -2.37", "Zn 2.61 -0.46 -1.74 → 2.54 -0.40 -1.73", "Zn -3.92 1.45 0.88 → -3.91 1.48 0.90", "O -2.33 -3.14 0.27 → -2.29 -3.17 0.27", "O 2.54 1.44 -2.28 → 2.54 1.48 -2.27", "O 0.92 4.28 2.92 → 0.94 4.28 2.89", "O 2.55 1.47 2.87 → 2.57 1.49 2.90", "O 0.92 4.25 -2.24 → 0.92 4.29 -2.30", "Zn -3.93 -0.41 -1.69 → -3.94 -0.39 -1.71", "O -0.70 5.28 0.29 → -0.67 5.24 0.29", "O 2.52 5.20 0.27 → 2.55 5.19 0.26", "O 4.09 2.43 0.28 → 4.17 2.43 0.27", "Zn 1.03 2.44 3.61 → 1.02 2.45 3.61"]}, "run_times": ["r²SCAN single point, in the DFT code, 2 runs (97 atoms): 9 to 12 s each on 16 vCPUs (AMD EPYC).", "HSE06 single point, in the DFT code, 2 runs (97 atoms): 50 to 88 s each on 16 vCPUs (AMD EPYC).", "RPA+ single point on r²SCAN's orbitals, in the DFT code, 2 runs (97 atoms): 2,101 to 2,157 s each on 32 vCPUs (AMD EPYC).", "RPA+ single point on HSE06's orbitals, in the DFT code, 2 runs (97 atoms): 2,333 to 2,359 s each on 32 vCPUs (AMD EPYC).", "CCSD(T) within RPA+ single point on HSE06's orbitals, in the DFT code, with no result (97 atoms): 3,873 s on 32 vCPUs (AMD EPYC).", "CCSD(T) within RPA+ single point on HSE06's orbitals, in the DFT code (97 atoms): 7,554 s on 60 vCPUs (Intel Xeon).", "CCSD(T) within RPA+ single point on HSE06's orbitals, in the DFT code (97 atoms): 5,344 s on 32 vCPUs (AMD EPYC)."]}